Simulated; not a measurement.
{"formula": "K2Tl3PuO6", "space_group": "C2/m", "property": "relaxed structure and formation energy", "method": {"name": "r²SCAN+U (U = 1 eV on Pu)", "program": "dft", "known_error": "On 18 oxides and halides of Np and Pu in our tests, each left out of the fit of its elements' energies, it missed measured formation enthalpies by 0.04 eV per atom on average, but, partly against estimated enthalpies, it put some halides 0.05 to 0.27 too low."}, "notes": ["A learned potential took the relaxation's first steps, and DFT finished it. No distortion of lower symmetry was looked for, except any that an order of spins or orbitals brings, so the crystal may be unstable against one.", "The values with spin–orbit coupling rest on a further run, with no atom moved and the spins started along c. All the others leave it out.", "The hull is built from a list of measured and predicted phases of these elements, in the same method. Most of those were relaxed by a learned potential and then loosely by DFT, which in a few left the potential's cell as it was.", "The energies of the metals with a U, and of O₂, F₂ and Cl₂, each have a shift that is fitted to measured formation enthalpies.", "The density takes Pu's mass number as 244.", "A label such as Tl1 counts that element's sites, in the structure's order.", "The formation energy is relative to bcc K, hcp Tl, Pu's fitted energy and O₂'s fitted energy.", "Our list of phases has no other structure of this formula, so none was compared.", "The moments on plutonium are the spins alone, without the orbital moment, which opposes the spin and is usually as large or larger. The real moments on plutonium, and their order, may be quite different, or they may vanish.", "Plutonium has no stable isotope, so this crystal is radioactive.", "Its gap is called direct or indirect in the zone of the magnetic cell, which is twice as large as the crystal's primitive cell and folds its bands.", "The formation energy isn't corrected for spin–orbit coupling.", "In our tests on NpO₂ and PuO₂, the gap in r²SCAN+U was 0.9 to 1.4 eV too narrow (against the measured gaps in McCleskey et al., J. Appl. Phys. 113, 013515, 2013).", "With spin–orbit coupling a gap in r²SCAN+U is usually too narrow, so it needn't be nearer the real one than the gap without.", "r²SCAN+U can choose the wrong magnetic order, or give one to a crystal that really has none."], "caution": "Some of these results are doubtful; see the notes after them.", "values": {"formation_energy_eV_per_atom": -1.712, "energy_above_hull_meV_per_atom": 54, "band_gap_eV": 1.47, "gap_is_direct": true, "least_direct_gap_eV": 1.47, "density_g_per_cm3": 7.52, "volume_Å3_per_atom": 18.97, "magnetic_order": "antiferromagnetic", "kind_of_order_is_decided_in_this_method": true, "net_moment_μB_per_formula_unit": 0.0, "band_gap_with_spin_orbit_eV": 1.28, "dimensions_of_bonding": 3, "is_polar": false, "nearest_neighbours_Å": {"Pu–O": 1.94, "Tl–O": 2.5, "K–O": 2.66}, "neighbours": {"K": "6 O (2 at 2.66, 2 at 2.78 and 2 at 2.91 Å)", "Tl1": "6 O (4 at 2.81 and 2 at 3.06 Å)", "Tl2": "4 O (2 at 2.50 and 2 at 2.76 Å) [TlO₄, all to one side, with angles of 67, 88, 100 and 163°]", "Pu": "6 O (4 at 1.94 and 2 at 2.18 Å) [PuO₆ octahedron, uneven bonds]", "O1": "1 Pu at 2.18 Å, 3 Tl (2 at 2.50 and 1 at 3.06 Å) and 2 K at 2.91 Å", "O2": "1 Pu at 1.94 Å, 2 K at 2.66 and 2.78 Å and 2 Tl at 2.76 and 2.81 Å"}, "shortest_distances_of_other_pairs_Å": {"Tl–Tl": 3.59, "Tl–Pu": 3.66, "K–Tl": 3.72, "K–K": 3.77, "K–Pu": 3.79}, "lowest_mixture_of_other_formulas": [{"formula": "KTlO2", "space_group": "R-3m", "share_of_atoms": 0.429, "formation_energy_eV_per_atom": -1.256, "structure_is_from": "the Materials Project"}, {"formula": "PuO2", "space_group": "Fm-3m", "share_of_atoms": 0.214, "formation_energy_eV_per_atom": -3.613, "structure_is_from": "the Materials Project"}, {"formula": "Tl2O", "space_group": "R-3m", "share_of_atoms": 0.214, "formation_energy_eV_per_atom": -0.713, "structure_is_from": "the Materials Project"}, {"formula": "K5PuO6", "space_group": "C2/m", "share_of_atoms": 0.143, "formation_energy_eV_per_atom": -2.103, "structure_is_from": "Alexandria"}], "energy_above_that_mixture_meV_per_atom": 54}, "structure": {"cell": {"a": 6.559, "b": 11.419, "c": 6.379, "beta": 107.63}, "sites": [["K", "4g", 0, 0.1682, 0], ["Tl", "2c", 0, 0, 0.5], ["Tl", "4h", 0, 0.3429, 0.5], ["Pu", "2b", 0, 0.5, 0], ["O", "4i", 0.3201, 0, 0.2363], ["O", "8j", 0.1867, 0.3796, 0.1722]], "relaxed_in": "r²SCAN+U (U = 1 eV on Pu)", "before_relaxation": {"source": "a calculated one from the Alexandria database", "space_group": "C2/m", "cell": {"a": 6.617, "b": 11.657, "c": 6.488, "beta": 107.86}, "sites": [["K", "4g", 0, 0.1691, 0], ["Tl", "2c", 0, 0, 0.5], ["Tl", "4h", 0, 0.3456, 0.5], ["Pu", "2b", 0, 0.5, 0], ["O", "4i", 0.3193, 0, 0.2265], ["O", "8j", 0.1874, 0.3799, 0.1747]]}}, "notes_on_the_results": {"notes": ["The lowest orders that were compared lie within 1 meV per magnetic atom of each other, so in this method the crystal would order only below about 10 K, if at all, unless other pairs of spins couple more strongly.", "Through its 6 O, Tl1 shares edges with 4 Tl and 2 Pu, and corners with 2 Pu. Through its 4 O, Tl2 shares edges with 3 Tl and 2 Pu. Through its 6 O, Pu shares edges with 6 Tl, and corners with 2 Tl. That count leaves out K.", "Occupations of the f shells' natural orbitals, out of 1 for each spin, with U = 1 eV on Pu: Pu, majority 0.99, 0.56, 0.55, 0.42, 0.25, 0.22, 0.20 and minority 0.42, 0.41, 0.26, 0.21, 0.19, 0.18, 0.00. These 5f orbitals are found without spin–orbit coupling, which would mix them, so the real states are combinations of them.", "The electrons with a U may settle in several states, and this is the lowest that a search found in this cell."]}, "run_times": {"relaxation_and_ground_state": ["The learned potential PET-OMat, first guess at the structure, which DFT may not use (12 atoms): 9 s on 4 vCPUs (AMD EPYC).", "r²SCAN+U single point, 11 runs: from 16 s (12 atoms, 36 k-points, light settings) to 1.8 min (24 atoms, 20 k-points, spin-polarised, light settings) on 4 vCPUs (Intel Xeon), summing to 11 min.", "r²SCAN+U single point, 5 runs (spin-polarised): from 12 s (12 atoms, 36 k-points) to 66 s (24 atoms, 96 k-points) on 16 vCPUs, summing to 3.1 min.", "r²SCAN+U search for the lowest filling of the orbitals, 2 runs (spin-polarised, light settings): 47 s (24 atoms, 9 k-points) and 2.4 min (12 atoms, 18 k-points) on 4 vCPUs (Intel Xeon).", "r²SCAN+U relaxation (12 atoms, 36 k-points, spin-polarised, 9 steps): 70 s on 16 vCPUs (Intel Xeon).", "r²SCAN+U single point with band energies, 3 runs (24 atoms, spin-polarised): from 38 s (12 k-points, bands at 10 k-points) to 76 s (96 k-points, bands at 5 k-points) on 16 vCPUs, summing to 3.1 min.", "r²SCAN+U+SOC single point with band energies, 2 runs (24 atoms, 12 k-points): 3.3 min (bands at 10 k-points) and 18 min (with a search for the band edges over many further k-points) on 16 vCPUs (Intel Xeon).", "Together these used 8.7 vCPU-hours."]}}